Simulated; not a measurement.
{"formula": "Y2Ni3RuAs4", "space_group": "P-4m2", "property": "magnetic ground state among collinear orders", "method": {"name": "r²SCAN", "program": "dft", "known_error": "On metals of V to Ni other than oxides and halides in our tests, it told rightly whether a magnet has a net moment or is an antiferromagnet in 82 of 96, made strong magnets' net moments 14% too large on average, and gave moments to 13 of 22 that have no magnetic order. Its competing phases and elements may have used any of our builds. Put on one zero, their energies agreed within 0.13 meV per atom in nine of ten, but about one magnetic run in fifty ended in another state."}, "notes": ["The moments are spins alone, and a site's is that within a sphere whose radius is about 0.4 of its atom's shortest bond.", "A label such as Ni1 counts that element's sites, in the structure's order.", "The polarisation is averaged over about 0.1 eV.", "Moments that are too large can reverse the polarisation's sign, as they do in iron.", "In our tests r²SCAN made most magnetic metals' net moments too large, a few by over half. A weak moment can be several times too large, and even a large one may not be real."], "caution": "Some of these results are doubtful; see the notes after them.", "structure": {"cell": {"a": 4.124, "c": 9.553}, "sites": [["Y", "2g", 0, 0.5, 0.2552], ["Ni", "1a", 0, 0, 0], ["Ni", "2g", 0, 0.5, 0.6193], ["Ru", "1b", 0.5, 0.5, 0], ["As", "1c", 0.5, 0.5, 0.5], ["As", "1d", 0, 0, 0.5], ["As", "2g", 0, 0.5, 0.8607]], "relaxed_in": "r²SCAN", "starting_structure": "a calculated one from the Alexandria database"}, "values": {"magnetic_order": "ferromagnetic", "kind_of_order_is_decided_in_this_method": false, "net_moment_μB_per_formula_unit": 0.59, "magnetisation_T": 0.042, "site_moments_μB": {"Ni1": 0.36, "Ru": 0.3}, "spin_polarisation_at_fermi_level_percent": 35, "list_of_orders": [{"order": "spins opposed in none of the Ni1–Ni1 pairs at 4.13 Å and all at 9.52 Å", "energy_meV_per_magnetic_atom": -0.9}, {"order": "parallel spins", "energy_meV_per_magnetic_atom": 0}, {"order": "spins opposed in all of the Ni1–Ni1 pairs at 4.13 Å and none at 9.52 Å (no moment on Ru)", "energy_meV_per_magnetic_atom": 2.0}, {"order": "spins opposed in all of the Ni1–Ni1 pairs at 4.13 Å and all at 9.52 Å (no moment on Ru)", "energy_meV_per_magnetic_atom": 3.2}]}, "ground_state": {"method": "r²SCAN", "program": "dft", "energy_above_hull_meV_per_atom": 82}, "notes_on_the_results": {"notes": ["By their coarse meshes of k-points, the list's energies can be several meV off.", "The magnetic order is undecided, since the lowest states are too close to rank with confidence. One of them has opposed spins and no net moment, and the values are for another. DFT often gives a metal weak moments that the real one lacks, so this one's may not be real.", "This is the lowest state found from 11 collinear starts. The list's distances and energies, per magnetic atom, are from rougher runs with fewer k-points, on the structure relaxed from parallel spins. With the two compared states relaxed and with the full k-points, the best other state lies within 0.1 meV per magnetic atom of it. The list leaves out the state without moments, which lies at +15.4. The atoms that count as magnetic here are 1/3 of the Ni and all of the Ru."]}}